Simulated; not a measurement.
{"material": "amorphous Ge₀.₈Al₀.₂O₁.₉ on 4H-SiC", "family": "amorphous insulators on GaN and silicon carbide", "design": {"channel": "4H-SiC", "host": "Ge", "guest": "Al", "share": 0.2, "nitrogen": 0}, "what": "one periodic stack of amorphous Ge₀.₈Al₀.₂O₁.₉ and 4H-SiC(0001), with two interfaces", "formula": "Al8C120Ge32H24O88Si120", "method": "Quenched from the melt with the learned potential PET-MAD, and partly relaxed in r²SCAN with the channel's inner planes held. The barriers use this stack's line-up, HSE06 edges for the channel, and dielectric-dependent PBE0 edges for the vibrating glass. The channel is two mirrored halves, whose backs are capped with hydrogen and face each other across a gap.", "check_against_measurements": {"summary": "Barriers for holes were compared with 18 photoemission values from three groups, mostly of simple oxides on GaN. A change of insulator within one group's values was 0.63 eV off, against 1.03 eV for predicting no change, but among the metal oxides alone it was hardly better than predicting no change. Barriers for electrons failed the same check (1.6 eV off, no better than no change), and oxynitrides, the interface's own dipole and the other properties are unchecked.", "properties": {"barrier for holes": {"bar": "missed, with an error in a change of 0.63 eV, where 0.5 was allowed and predicting no change gives 1.03", "least_change_taken_as_resolved": "0.65 eV"}}, "failed": {"barrier for electrons": "an error in a change of 1.63 eV, against a bar of 0.50 and 1.60 for predicting no change"}}, "known_limit": "Against 12 measured cases on GaN and SiC, ten of this method's conduction edges were within about 0.8 eV, as often high as low. MgO's was about 3 eV too low, and that of an oxide of Al and Ti 1.5 eV too high. So a change in the barrier for electrons between insulators was no better than predicting none.", "caveats": ["By our own rule, a cell is partly crystallised if its cations' strongest Bragg peak is over half a perfect crystal's. Glassy ones have 0.15 to 0.4 of it, and some lie between.", "The hybrid's gaps of these glasses can miss those of real films by about 2 eV either way. Silica's is 9.9 eV against a measured 8.9 (Afanas'ev and Stesmans, 2000), and MgO's barriers on GaN are 2.3 eV for holes and 0.1 for electrons, against a measured 1.2 and 2.8 (Supardan and colleagues, 2019)."], "quench_ps": 13.8, "partly_crystallised": false, "strongest_bragg_peak_of_the_cations": 0.27, "barriers_ev": {"electrons": 0.178, "holes": 3.24}, "r2scan_gap_at_one_k_point_ev": 2.339, "largest_force_left_ev_angstrom": 0.103, "structure_from_learned_potential": {"lattice_angstrom": [[9.228, 5.328, 0.0], [-9.228, 5.328, 0.0], [0.0, 0.0, 48.159]], "sites_fractional": [["Si", 0.0047, 0.5073, 0.5699], ["Si", 0.167, 0.8343, 0.5686], ["Si", 0.001, 0.0067, 0.5701], ["Si", 0.1648, 0.3355, 0.57], ["Si", 0.3324, 0.6665, 0.5683], ["Si", 0.3315, 0.17, 0.5686], ["Si", 0.5019, 0.4956, 0.5697], ["Si", 0.6622, 0.8291, 0.5682], ["Si", 0.4965, 0.9986, 0.568], ["Si", 0.6618, 0.3301, 0.57], ["Si", 0.8353, 0.672, 0.569], ["Si", 0.8323, 0.1702, 0.5692], ["C", 0.1675, 0.6689, 0.5549], ["C", 0.3318, 0.0021, 0.5559], ["C", 0.1658, 0.1698, 0.5558], ["C", 0.3351, 0.4996, 0.557], ["C", 0.4987, 0.8331, 0.5555], ["C", 0.5002, 0.3321, 0.5552], ["C", 0.6662, 0.6648, 0.5557], ["C", 0.8308, 0.0009, 0.5567], ["C", 0.6655, 0.1669, 0.5563], ["C", 0.8323, 0.5006, 0.5579], ["C", 0.0014, 0.8384, 0.5565], ["C", 0.999, 0.337, 0.5563], ["Si", 0.1666, 0.6667, 0.5165], ["Si", 0.3328, 0.0003, 0.5168], ["Si", 0.1664, 0.1672, 0.517], ["Si", 0.3336, 0.4995, 0.5173], ["Si", 0.4997, 0.8331, 0.5165], ["Si", 0.5002, 0.3332, 0.5166], ["Si", 0.6664, 0.6659, 0.5167], ["Si", 0.8331, 0.0003, 0.5172], ["Si", 0.6667, 0.167, 0.5169], ["Si", 0.8329, 0.4998, 0.5176], ["Si", 0.0004, 0.8346, 0.5171], ["Si", 0.9999, 0.3342, 0.5171], ["C", 0.1667, 0.5, 0.5038], ["C", 0.3333, 0.8333, 0.5038], ["C", 0.1667, 1.0, 0.5038], ["C", 0.3333, 0.3333, 0.5038], ["C", 0.5, 0.6667, 0.5038], ["C", 0.5, 0.1667, 0.5038], ["C", 0.6667, 0.5, 0.5038], ["C", 0.8333, 0.8333, 0.5038], ["C", 0.6667, 1.0, 0.5038], ["C", 0.8333, 0.3333, 0.5038], ["C", 0.0, 0.6667, 0.5038], ["C", 0.0, 0.1667, 0.5038], ["Si", 0.1667, 0.5, 0.4645], ["Si", 0.3333, 0.8333, 0.4645], ["Si", 0.1667, 1.0, 0.4645], ["Si", 0.3333, 0.3333, 0.4645], ["Si", 0.5, 0.6667, 0.4645], ["Si", 0.5, 0.1667, 0.4645], ["Si", 0.6667, 0.5, 0.4645], ["Si", 0.8333, 0.8333, 0.4645], ["Si", 0.6667, 1.0, 0.4645], ["Si", 0.8333, 0.3333, 0.4645], ["Si", 0.0, 0.6667, 0.4645], ["Si", 0.0, 0.1667, 0.4645], ["C", 0.1667, 0.6667, 0.4514], ["C", 0.3333, 0.0, 0.4514], ["C", 0.1667, 0.1667, 0.4514], ["C", 0.3333, 0.5, 0.4514], ["C", 0.5, 0.8333, 0.4514], ["C", 0.5, 0.3333, 0.4514], ["C", 0.6667, 0.6667, 0.4514], ["C", 0.8333, 0.0, 0.4514], ["C", 0.6667, 0.1667, 0.4514], ["C", 0.8333, 0.5, 0.4514], ["C", 0.0, 0.8333, 0.4514], ["C", 0.0, 0.3333, 0.4514], ["Si", 0.1667, 0.6667, 0.4122], ["Si", 0.3333, 0.0, 0.4122], ["Si", 0.1667, 0.1667, 0.4122], ["Si", 0.3333, 0.5, 0.4122], ["Si", 0.5, 0.8333, 0.4122], ["Si", 0.5, 0.3333, 0.4122], ["Si", 0.6667, 0.6667, 0.4122], ["Si", 0.8333, 0.0, 0.4122], ["Si", 0.6667, 0.1667, 0.4122], ["Si", 0.8333, 0.5, 0.4122], ["Si", 0.0, 0.8333, 0.4122], ["Si", 0.0, 0.3333, 0.4122], ["C", 1.0, 0.5, 0.3992], ["C", 0.1667, 0.8333, 0.3992], ["C", 0.0, 0.0, 0.3992], ["C", 0.1667, 0.3333, 0.3992], ["C", 0.3333, 0.6667, 0.3992], ["C", 0.3333, 0.1667, 0.3992], ["C", 0.5, 0.5, 0.3992], ["C", 0.6667, 0.8333, 0.3992], ["C", 0.5, 1.0, 0.3992], ["C", 0.6667, 0.3333, 0.3992], ["C", 0.8333, 0.6667, 0.3992], ["C", 0.8333, 0.1667, 0.3992], ["Si", 1.0, 0.5, 0.3599], ["Si", 0.1667, 0.8333, 0.3599], ["Si", 0.0, 0.0, 0.3599], ["Si", 0.1667, 0.3333, 0.3599], ["Si", 0.3333, 0.6667, 0.3599], ["Si", 0.3333, 0.1667, 0.3599], ["Si", 0.5, 0.5, 0.3599], ["Si", 0.6667, 0.8333, 0.3599], ["Si", 0.5, 1.0, 0.3599], ["Si", 0.6667, 0.3333, 0.3599], ["Si", 0.8333, 0.6667, 0.3599], ["Si", 0.8333, 0.1667, 0.3599], ["C", 0.1667, 0.6667, 0.3468], ["C", 0.3333, 0.0, 0.3468], ["C", 0.1667, 0.1667, 0.3468], ["C", 0.3333, 0.5, 0.3468], ["C", 0.5, 0.8333, 0.3468], ["C", 0.5, 0.3333, 0.3468], ["C", 0.6667, 0.6667, 0.3468], ["C", 0.8333, 0.0, 0.3468], ["C", 0.6667, 0.1667, 0.3468], ["C", 0.8333, 0.5, 0.3468], ["C", 0.0, 0.8333, 0.3468], ["C", 0.0, 0.3333, 0.3468], ["H", 0.1667, 0.6667, 0.3246], ["H", 0.3333, 0.0, 0.3246], ["H", 0.1667, 0.1667, 0.3246], ["H", 0.3333, 0.5, 0.3246], ["H", 0.5, 0.8333, 0.3246], ["H", 0.5, 0.3333, 0.3246], ["H", 0.6667, 0.6667, 0.3246], ["H", 0.8333, 0.0, 0.3246], ["H", 0.6667, 0.1667, 0.3246], ["H", 0.8333, 0.5, 0.3246], ["H", 0.0, 0.8333, 0.3246], ["H", 0.0, 0.3333, 0.3246], ["Si", 0.0025, 0.504, 0.0013], ["Si", 0.1673, 0.8381, 0.0003], ["Si", 0.0004, 0.0025, 0.0006], ["Si", 0.1683, 0.3376, 0.0022], ["Si", 0.3346, 0.6741, 0.9993], ["Si", 0.3353, 0.1755, 0.9988], ["Si", 0.4997, 0.5056, 0.0005], ["Si", 0.6719, 0.8437, 0.9992], ["Si", 0.5002, 0.0049, 0.9996], ["Si", 0.6687, 0.342, 0.9987], ["Si", 0.833, 0.6683, 0.0001], ["Si", 0.8392, 0.1736, 0.9998], ["C", 0.1682, 0.6716, 0.0133], ["C", 0.3343, 0.0066, 0.0127], ["C", 0.1671, 0.1697, 0.0133], ["C", 0.3331, 0.5065, 0.0133], ["C", 0.5027, 0.8384, 0.0125], ["C", 0.5026, 0.3388, 0.0131], ["C", 0.668, 0.6735, 0.0124], ["C", 0.836, 0.0066, 0.0134], ["C", 0.6694, 0.1726, 0.0111], ["C", 0.835, 0.5033, 0.0133], ["C", 0.9999, 0.8354, 0.0129], ["C", 0.0018, 0.3373, 0.0141], ["Si", 0.1671, 0.6675, 0.0524], ["Si", 0.3336, 0.0015, 0.0519], ["Si", 0.1669, 0.1669, 0.0524], ["Si", 0.3334, 0.5016, 0.0525], ["Si", 0.5004, 0.8339, 0.0519], ["Si", 0.5006, 0.3339, 0.052], ["Si", 0.6668, 0.668, 0.0519], ["Si", 0.8336, 0.0011, 0.0524], ["Si", 0.6669, 0.1677, 0.0515], ["Si", 0.8332, 0.5004, 0.0523], ["Si", 0.0, 0.8334, 0.0522], ["Si", 0.0001, 0.3336, 0.0529], ["C", 0.1667, 0.5, 0.0652], ["C", 0.3333, 0.8333, 0.0652], ["C", 0.1667, 1.0, 0.0652], ["C", 0.3333, 0.3333, 0.0652], ["C", 0.5, 0.6667, 0.0652], ["C", 0.5, 0.1667, 0.0652], ["C", 0.6667, 0.5, 0.0652], ["C", 0.8333, 0.8333, 0.0652], ["C", 0.6667, 1.0, 0.0652], ["C", 0.8333, 0.3333, 0.0652], ["C", 0.0, 0.6667, 0.0652], ["C", 0.0, 0.1667, 0.0652], ["Si", 0.1667, 0.5, 0.1046], ["Si", 0.3333, 0.8333, 0.1046], ["Si", 0.1667, 1.0, 0.1046], ["Si", 0.3333, 0.3333, 0.1046], ["Si", 0.5, 0.6667, 0.1046], ["Si", 0.5, 0.1667, 0.1046], ["Si", 0.6667, 0.5, 0.1046], ["Si", 0.8333, 0.8333, 0.1046], ["Si", 0.6667, 1.0, 0.1046], ["Si", 0.8333, 0.3333, 0.1046], ["Si", 0.0, 0.6667, 0.1046], ["Si", 0.0, 0.1667, 0.1046], ["C", 0.1667, 0.6667, 0.1177], ["C", 0.3333, 0.0, 0.1177], ["C", 0.1667, 0.1667, 0.1177], ["C", 0.3333, 0.5, 0.1177], ["C", 0.5, 0.8333, 0.1177], ["C", 0.5, 0.3333, 0.1177], ["C", 0.6667, 0.6667, 0.1177], ["C", 0.8333, 0.0, 0.1177], ["C", 0.6667, 0.1667, 0.1177], ["C", 0.8333, 0.5, 0.1177], ["C", 0.0, 0.8333, 0.1177], ["C", 0.0, 0.3333, 0.1177], ["Si", 0.1667, 0.6667, 0.1569], ["Si", 0.3333, 0.0, 0.1569], ["Si", 0.1667, 0.1667, 0.1569], ["Si", 0.3333, 0.5, 0.1569], ["Si", 0.5, 0.8333, 0.1569], ["Si", 0.5, 0.3333, 0.1569], ["Si", 0.6667, 0.6667, 0.1569], ["Si", 0.8333, 0.0, 0.1569], ["Si", 0.6667, 0.1667, 0.1569], ["Si", 0.8333, 0.5, 0.1569], ["Si", 0.0, 0.8333, 0.1569], ["Si", 0.0, 0.3333, 0.1569], ["C", 1.0, 0.5, 0.1698], ["C", 0.1667, 0.8333, 0.1698], ["C", 0.0, 0.0, 0.1698], ["C", 0.1667, 0.3333, 0.1698], ["C", 0.3333, 0.6667, 0.1698], ["C", 0.3333, 0.1667, 0.1698], ["C", 0.5, 0.5, 0.1698], ["C", 0.6667, 0.8333, 0.1698], ["C", 0.5, 1.0, 0.1698], ["C", 0.6667, 0.3333, 0.1698], ["C", 0.8333, 0.6667, 0.1698], ["C", 0.8333, 0.1667, 0.1698], ["Si", 1.0, 0.5, 0.2091], ["Si", 0.1667, 0.8333, 0.2091], ["Si", 0.0, 0.0, 0.2091], ["Si", 0.1667, 0.3333, 0.2091], ["Si", 0.3333, 0.6667, 0.2091], ["Si", 0.3333, 0.1667, 0.2091], ["Si", 0.5, 0.5, 0.2091], ["Si", 0.6667, 0.8333, 0.2091], ["Si", 0.5, 1.0, 0.2091], ["Si", 0.6667, 0.3333, 0.2091], ["Si", 0.8333, 0.6667, 0.2091], ["Si", 0.8333, 0.1667, 0.2091], ["C", 0.1667, 0.6667, 0.2222], ["C", 0.3333, 0.0, 0.2222], ["C", 0.1667, 0.1667, 0.2222], ["C", 0.3333, 0.5, 0.2222], ["C", 0.5, 0.8333, 0.2222], ["C", 0.5, 0.3333, 0.2222], ["C", 0.6667, 0.6667, 0.2222], ["C", 0.8333, 0.0, 0.2222], ["C", 0.6667, 0.1667, 0.2222], ["C", 0.8333, 0.5, 0.2222], ["C", 0.0, 0.8333, 0.2222], ["C", 0.0, 0.3333, 0.2222], ["H", 0.1667, 0.6667, 0.2444], ["H", 0.3333, 0.0, 0.2444], ["H", 0.1667, 0.1667, 0.2444], ["H", 0.3333, 0.5, 0.2444], ["H", 0.5, 0.8333, 0.2444], ["H", 0.5, 0.3333, 0.2444], ["H", 0.6667, 0.6667, 0.2444], ["H", 0.8333, 0.0, 0.2444], ["H", 0.6667, 0.1667, 0.2444], ["H", 0.8333, 0.5, 0.2444], ["H", 0.0, 0.8333, 0.2444], ["H", 0.0, 0.3333, 0.2444], ["O", 0.7793, 0.6734, 0.8756], ["Ge", 0.68, 0.9165, 0.6631], ["O", 0.3557, 0.9781, 0.807], ["O", 0.3502, 0.0182, 0.8659], ["O", 0.5493, 0.049, 0.7584], ["O", 0.3807, 0.7857, 0.8468], ["O", 0.8526, 0.2526, 0.7414], ["Ge", 0.235, 0.5851, 0.7642], ["Ge", 0.0152, 0.3489, 0.9507], ["O", 0.1692, 0.3427, 0.9669], ["Ge", 0.1848, 0.3888, 0.8956], ["O", 0.4805, 0.4993, 0.9674], ["Ge", 0.6577, 0.6648, 0.9026], ["O", 0.1109, 0.5364, 0.6535], ["Ge", 0.2072, 0.4416, 0.6619], ["O", 0.3107, 0.3808, 0.9165], ["Ge", 0.5078, 0.4687, 0.8169], ["O", 0.8676, 0.1888, 0.9653], ["Ge", 0.5174, 0.8721, 0.7616], ["Ge", 0.9898, 0.1274, 0.6799], ["Ge", 0.0499, 0.0692, 0.8924], ["O", 0.7834, 0.0035, 0.6941], ["O", 0.3244, 0.667, 0.6021], ["Ge", 0.4159, 0.657, 0.8605], ["O", 0.9721, 0.6861, 0.675], ["Ge", 0.4389, 0.0956, 0.779], ["O", 0.4962, 0.9935, 0.6015], ["O", 0.3466, 0.0345, 0.6952], ["O", 0.221, 0.463, 0.6992], ["O", 0.8011, 0.8002, 0.9214], ["O", 0.8694, 0.5265, 0.9181], ["O", 0.676, 0.3584, 0.9645], ["Al", 0.7505, 0.322, 0.7213], ["O", 0.2452, 0.5328, 0.8731], ["O", 0.8729, 0.7197, 0.8234], ["O", 0.0908, 0.518, 0.7429], ["Al", 0.7686, 0.216, 0.6354], ["O", 0.8423, 0.9779, 0.7525], ["Ge", 0.8966, 0.1517, 0.7654], ["O", 0.1757, 0.8379, 0.9663], ["O", 0.3355, 0.184, 0.6024], ["O", 0.089, 0.8935, 0.725], ["O", 0.1082, 0.2331, 0.8754], ["O", 0.5323, 0.709, 0.8905], ["O", 0.4794, 0.3635, 0.6574], ["O", 0.3176, 0.2425, 0.71], ["O", 0.0858, 0.7592, 0.8844], ["O", 0.6434, 0.8003, 0.6019], ["Ge", 0.846, 0.8163, 0.8488], ["Ge", 0.8484, 0.9433, 0.944], ["Al", 0.463, 0.211, 0.6807], ["O", 0.3043, 0.0931, 0.7579], ["O", 0.0249, 0.5348, 0.6037], ["O", 0.3295, 0.7698, 0.76], ["Ge", 0.4229, 0.9629, 0.8395], ["O", 0.516, 0.4778, 0.6033], ["Al", 0.9197, 0.6084, 0.8859], ["O", 0.62, 0.0333, 0.649], ["O", 0.3709, 0.5323, 0.6462], ["O", 0.5685, 0.8069, 0.7328], ["O", 0.6124, 0.0626, 0.8365], ["O", 0.049, 0.3928, 0.9165], ["O", 0.6097, 0.5431, 0.7857], ["O", 0.1747, 0.8275, 0.6026], ["O", 0.0333, 0.2119, 0.7115], ["Ge", 0.749, 0.8811, 0.7235], ["O", 0.4977, 0.6033, 0.8361], ["O", 0.9195, 0.4144, 0.6998], ["Ge", 0.8106, 0.5293, 0.8297], ["O", 0.8449, 0.6932, 0.603], ["O", 0.6902, 0.8724, 0.9652], ["O", 0.1457, 0.3289, 0.6034], ["O", 0.338, 0.3273, 0.8083], ["Al", 0.2349, 0.3597, 0.7854], ["O", 0.5815, 0.8494, 0.7934], ["Ge", 0.7476, 0.5127, 0.9426], ["O", 0.8982, 0.1742, 0.6523], ["Ge", 0.1876, 0.6825, 0.6194], ["O", 0.9996, 0.9551, 0.8637], ["O", 0.9991, 0.0277, 0.6035], ["O", 0.6071, 0.5065, 0.9213], ["Ge", 0.9759, 0.8258, 0.6958], ["O", 0.9938, 0.9939, 0.9668], ["O", 0.8011, 0.7627, 0.7098], ["Al", 0.0114, 0.1784, 0.6213], ["O", 0.9343, 0.0801, 0.9183], ["O", 0.1433, 0.2536, 0.6559], ["O", 0.3372, 0.8765, 0.9159], ["O", 0.8946, 0.5023, 0.8572], ["O", 0.5457, 0.7519, 0.6735], ["O", 0.8269, 0.6595, 0.9663], ["Ge", 0.6946, 0.9847, 0.8171], ["O", 0.328, 0.467, 0.7519], ["Ge", 0.9387, 0.5093, 0.6688], ["Ge", 0.3311, 0.8478, 0.9509], ["O", 0.227, 0.5137, 0.7962], ["O", 0.6237, 0.2549, 0.6963], ["O", 0.6393, 0.3057, 0.6044], ["O", 0.0351, 0.9894, 0.6771], ["O", 0.487, 0.9954, 0.9657], ["O", 0.4517, 0.1394, 0.6453], ["O", 0.3325, 0.6922, 0.965], ["O", 0.3309, 0.1987, 0.9657], ["Ge", 0.5247, 0.5685, 0.6664], ["O", 0.3003, 0.808, 0.6468], ["O", 0.5601, 0.2681, 0.7894], ["O", 0.1803, 0.0382, 0.9085], ["O", 0.0808, 0.2363, 0.7685], ["O", 0.8418, 0.4834, 0.7966], ["O", 0.726, 0.4413, 0.7414], ["Ge", 0.2322, 0.9195, 0.8932], ["O", 0.6872, 0.6221, 0.6491], ["O", 0.5095, 0.5253, 0.7021], ["O", 0.0045, 0.49, 0.9673], ["O", 0.8082, 0.3868, 0.6471], ["O", 0.7405, 0.8948, 0.842], ["O", 0.6226, 0.4347, 0.8376], ["Al", 0.0292, 0.3699, 0.7213], ["Ge", 0.6895, 0.4384, 0.7757], ["Ge", 0.2587, 0.0541, 0.723], ["O", 0.8139, 0.9086, 0.6436], ["Ge", 0.3436, 0.4162, 0.7178], ["O", 0.8408, 0.1817, 0.604], ["Ge", 0.4348, 0.9752, 0.6353], ["Ge", 0.4881, 0.313, 0.6218], ["O", 0.8304, 0.1325, 0.7992], ["Ge", 0.7484, 0.7515, 0.6228], ["Al", 0.342, 0.3521, 0.9497]]}, "structure_after_r2scan": {"lattice_angstrom": [[9.228, 5.328, 0.0], [-9.228, 5.328, 0.0], [0.0, 0.0, 48.159]], "sites_fractional": [["Si", 0.0023, 0.5039, 0.5698], ["Si", 0.1668, 0.833, 0.5682], ["Si", 0.9993, 0.002, 0.5698], ["Si", 0.1631, 0.3318, 0.5701], ["Si", 0.3319, 0.6635, 0.5678], ["Si", 0.3307, 0.1677, 0.5684], ["Si", 0.501, 0.4937, 0.5693], ["Si", 0.6606, 0.8254, 0.5681], ["Si", 0.4962, 0.9957, 0.5681], ["Si", 0.661, 0.3283, 0.5694], ["Si", 0.8343, 0.6687, 0.5685], ["Si", 0.8307, 0.1658, 0.5693], ["C", 0.1662, 0.6662, 0.5549], ["C", 0.3321, 0.0006, 0.556], ["C", 0.1646, 0.1668, 0.5559], ["C", 0.3336, 0.4967, 0.557], ["C", 0.4978, 0.8307, 0.5554], ["C", 0.4988, 0.3301, 0.555], ["C", 0.6654, 0.6624, 0.5554], ["C", 0.8293, 0.9974, 0.5567], ["C", 0.6648, 0.1643, 0.5565], ["C", 0.8314, 0.4981, 0.5576], ["C", 0.0008, 0.8353, 0.5563], ["C", 0.9975, 0.334, 0.5567], ["Si", 0.1663, 0.6662, 0.5164], ["Si", 0.333, 0.0002, 0.5167], ["Si", 0.1662, 0.1667, 0.5169], ["Si", 0.3333, 0.4987, 0.5172], ["Si", 0.4996, 0.8328, 0.5165], ["Si", 0.4998, 0.3328, 0.5165], ["Si", 0.6663, 0.6654, 0.5166], ["Si", 0.8326, 0.9996, 0.5171], ["Si", 0.6666, 0.1664, 0.5169], ["Si", 0.8328, 0.4993, 0.5173], ["Si", 0.0004, 0.8342, 0.5169], ["Si", 0.9996, 0.3336, 0.5172], ["C", 0.1667, 0.5, 0.5038], ["C", 0.3333, 0.8333, 0.5038], ["C", 0.1667, 1.0, 0.5038], ["C", 0.3333, 0.3333, 0.5038], ["C", 0.5, 0.6667, 0.5038], ["C", 0.5, 0.1667, 0.5038], ["C", 0.6667, 0.5, 0.5038], ["C", 0.8333, 0.8333, 0.5038], ["C", 0.6667, 1.0, 0.5038], ["C", 0.8333, 0.3333, 0.5038], ["C", 0.0, 0.6667, 0.5038], ["C", 0.0, 0.1667, 0.5038], ["Si", 0.1667, 0.5, 0.4645], ["Si", 0.3333, 0.8333, 0.4645], ["Si", 0.1667, 1.0, 0.4645], ["Si", 0.3333, 0.3333, 0.4645], ["Si", 0.5, 0.6667, 0.4645], ["Si", 0.5, 0.1667, 0.4645], ["Si", 0.6667, 0.5, 0.4645], ["Si", 0.8333, 0.8333, 0.4645], ["Si", 0.6667, 1.0, 0.4645], ["Si", 0.8333, 0.3333, 0.4645], ["Si", 0.0, 0.6667, 0.4645], ["Si", 0.0, 0.1667, 0.4645], ["C", 0.1667, 0.6667, 0.4514], ["C", 0.3333, 0.0, 0.4514], ["C", 0.1667, 0.1667, 0.4514], ["C", 0.3333, 0.5, 0.4514], ["C", 0.5, 0.8333, 0.4514], ["C", 0.5, 0.3333, 0.4514], ["C", 0.6667, 0.6667, 0.4514], ["C", 0.8333, 0.0, 0.4514], ["C", 0.6667, 0.1667, 0.4514], ["C", 0.8333, 0.5, 0.4514], ["C", 0.0, 0.8333, 0.4514], ["C", 0.0, 0.3333, 0.4514], ["Si", 0.1667, 0.6667, 0.4122], ["Si", 0.3333, 0.0, 0.4122], ["Si", 0.1667, 0.1667, 0.4122], ["Si", 0.3333, 0.5, 0.4122], ["Si", 0.5, 0.8333, 0.4122], ["Si", 0.5, 0.3333, 0.4122], ["Si", 0.6667, 0.6667, 0.4122], ["Si", 0.8333, 0.0, 0.4122], ["Si", 0.6667, 0.1667, 0.4122], ["Si", 0.8333, 0.5, 0.4122], ["Si", 0.0, 0.8333, 0.4122], ["Si", 0.0, 0.3333, 0.4122], ["C", 1.0, 0.5, 0.3992], ["C", 0.1667, 0.8333, 0.3992], ["C", 0.0, 0.0, 0.3992], ["C", 0.1667, 0.3333, 0.3992], ["C", 0.3333, 0.6667, 0.3992], ["C", 0.3333, 0.1667, 0.3992], ["C", 0.5, 0.5, 0.3992], ["C", 0.6667, 0.8333, 0.3992], ["C", 0.5, 1.0, 0.3992], ["C", 0.6667, 0.3333, 0.3992], ["C", 0.8333, 0.6667, 0.3992], ["C", 0.8333, 0.1667, 0.3992], ["Si", 1.0, 0.5, 0.3599], ["Si", 0.1667, 0.8333, 0.3599], ["Si", 0.0, 0.0, 0.3599], ["Si", 0.1667, 0.3333, 0.3599], ["Si", 0.3333, 0.6667, 0.3599], ["Si", 0.3333, 0.1667, 0.3599], ["Si", 0.5, 0.5, 0.3599], ["Si", 0.6667, 0.8333, 0.3599], ["Si", 0.5, 1.0, 0.3599], ["Si", 0.6667, 0.3333, 0.3599], ["Si", 0.8333, 0.6667, 0.3599], ["Si", 0.8333, 0.1667, 0.3599], ["C", 0.1667, 0.6667, 0.3468], ["C", 0.3333, 0.0, 0.3468], ["C", 0.1667, 0.1667, 0.3468], ["C", 0.3333, 0.5, 0.3468], ["C", 0.5, 0.8333, 0.3468], ["C", 0.5, 0.3333, 0.3468], ["C", 0.6667, 0.6667, 0.3468], ["C", 0.8333, 0.0, 0.3468], ["C", 0.6667, 0.1667, 0.3468], ["C", 0.8333, 0.5, 0.3468], ["C", 0.0, 0.8333, 0.3468], ["C", 0.0, 0.3333, 0.3468], ["H", 0.1667, 0.6667, 0.3246], ["H", 0.3333, 0.0, 0.3246], ["H", 0.1667, 0.1667, 0.3246], ["H", 0.3333, 0.5, 0.3246], ["H", 0.5, 0.8333, 0.3246], ["H", 0.5, 0.3333, 0.3246], ["H", 0.6667, 0.6667, 0.3246], ["H", 0.8333, 0.0, 0.3246], ["H", 0.6667, 0.1667, 0.3246], ["H", 0.8333, 0.5, 0.3246], ["H", 0.0, 0.8333, 0.3246], ["H", 0.0, 0.3333, 0.3246], ["Si", 0.0028, 0.5011, 0.0013], ["Si", 0.167, 0.8348, 0.0002], ["Si", 0.9993, 0.9981, 0.0004], ["Si", 0.168, 0.3343, 0.0022], ["Si", 0.3343, 0.6701, 0.9997], ["Si", 0.3347, 0.1713, 0.9991], ["Si", 0.4991, 0.502, 0.0004], ["Si", 0.6709, 0.8393, 0.9992], ["Si", 0.4996, 0.0013, 0.9996], ["Si", 0.6679, 0.3367, 0.9996], ["Si", 0.8323, 0.6639, 0.0002], ["Si", 0.8382, 0.1698, 0.9999], ["C", 0.1678, 0.6686, 0.0134], ["C", 0.334, 0.0035, 0.0126], ["C", 0.166, 0.1661, 0.0131], ["C", 0.3331, 0.5031, 0.0134], ["C", 0.5025, 0.8354, 0.0125], ["C", 0.5021, 0.3357, 0.0132], ["C", 0.6676, 0.6699, 0.0123], ["C", 0.8353, 0.0031, 0.0132], ["C", 0.6685, 0.1683, 0.0114], ["C", 0.8351, 0.5001, 0.0133], ["C", 0.9995, 0.8319, 0.0128], ["C", 0.0016, 0.3344, 0.014], ["Si", 0.1669, 0.667, 0.0524], ["Si", 0.3335, 0.001, 0.0519], ["Si", 0.1664, 0.1661, 0.0523], ["Si", 0.3333, 0.501, 0.0525], ["Si", 0.5005, 0.8334, 0.0519], ["Si", 0.5004, 0.3334, 0.0521], ["Si", 0.6666, 0.6673, 0.0519], ["Si", 0.8335, 0.0005, 0.0523], ["Si", 0.6667, 0.1666, 0.0517], ["Si", 0.8334, 0.5, 0.0524], ["Si", 0.9999, 0.8327, 0.0522], ["Si", 0.0001, 0.3331, 0.0528], ["C", 0.1667, 0.5, 0.0652], ["C", 0.3333, 0.8333, 0.0652], ["C", 0.1667, 1.0, 0.0652], ["C", 0.3333, 0.3333, 0.0652], ["C", 0.5, 0.6667, 0.0652], ["C", 0.5, 0.1667, 0.0652], ["C", 0.6667, 0.5, 0.0652], ["C", 0.8333, 0.8333, 0.0652], ["C", 0.6667, 1.0, 0.0652], ["C", 0.8333, 0.3333, 0.0652], ["C", 0.0, 0.6667, 0.0652], ["C", 0.0, 0.1667, 0.0652], ["Si", 0.1667, 0.5, 0.1046], ["Si", 0.3333, 0.8333, 0.1046], ["Si", 0.1667, 1.0, 0.1046], ["Si", 0.3333, 0.3333, 0.1046], ["Si", 0.5, 0.6667, 0.1046], ["Si", 0.5, 0.1667, 0.1046], ["Si", 0.6667, 0.5, 0.1046], ["Si", 0.8333, 0.8333, 0.1046], ["Si", 0.6667, 1.0, 0.1046], ["Si", 0.8333, 0.3333, 0.1046], ["Si", 0.0, 0.6667, 0.1046], ["Si", 0.0, 0.1667, 0.1046], ["C", 0.1667, 0.6667, 0.1177], ["C", 0.3333, 0.0, 0.1177], ["C", 0.1667, 0.1667, 0.1177], ["C", 0.3333, 0.5, 0.1177], ["C", 0.5, 0.8333, 0.1177], ["C", 0.5, 0.3333, 0.1177], ["C", 0.6667, 0.6667, 0.1177], ["C", 0.8333, 0.0, 0.1177], ["C", 0.6667, 0.1667, 0.1177], ["C", 0.8333, 0.5, 0.1177], ["C", 0.0, 0.8333, 0.1177], ["C", 0.0, 0.3333, 0.1177], ["Si", 0.1667, 0.6667, 0.1569], ["Si", 0.3333, 0.0, 0.1569], ["Si", 0.1667, 0.1667, 0.1569], ["Si", 0.3333, 0.5, 0.1569], ["Si", 0.5, 0.8333, 0.1569], ["Si", 0.5, 0.3333, 0.1569], ["Si", 0.6667, 0.6667, 0.1569], ["Si", 0.8333, 0.0, 0.1569], ["Si", 0.6667, 0.1667, 0.1569], ["Si", 0.8333, 0.5, 0.1569], ["Si", 0.0, 0.8333, 0.1569], ["Si", 0.0, 0.3333, 0.1569], ["C", 1.0, 0.5, 0.1698], ["C", 0.1667, 0.8333, 0.1698], ["C", 0.0, 0.0, 0.1698], ["C", 0.1667, 0.3333, 0.1698], ["C", 0.3333, 0.6667, 0.1698], ["C", 0.3333, 0.1667, 0.1698], ["C", 0.5, 0.5, 0.1698], ["C", 0.6667, 0.8333, 0.1698], ["C", 0.5, 1.0, 0.1698], ["C", 0.6667, 0.3333, 0.1698], ["C", 0.8333, 0.6667, 0.1698], ["C", 0.8333, 0.1667, 0.1698], ["Si", 1.0, 0.5, 0.2091], ["Si", 0.1667, 0.8333, 0.2091], ["Si", 0.0, 0.0, 0.2091], ["Si", 0.1667, 0.3333, 0.2091], ["Si", 0.3333, 0.6667, 0.2091], ["Si", 0.3333, 0.1667, 0.2091], ["Si", 0.5, 0.5, 0.2091], ["Si", 0.6667, 0.8333, 0.2091], ["Si", 0.5, 1.0, 0.2091], ["Si", 0.6667, 0.3333, 0.2091], ["Si", 0.8333, 0.6667, 0.2091], ["Si", 0.8333, 0.1667, 0.2091], ["C", 0.1667, 0.6667, 0.2222], ["C", 0.3333, 0.0, 0.2222], ["C", 0.1667, 0.1667, 0.2222], ["C", 0.3333, 0.5, 0.2222], ["C", 0.5, 0.8333, 0.2222], ["C", 0.5, 0.3333, 0.2222], ["C", 0.6667, 0.6667, 0.2222], ["C", 0.8333, 0.0, 0.2222], ["C", 0.6667, 0.1667, 0.2222], ["C", 0.8333, 0.5, 0.2222], ["C", 0.0, 0.8333, 0.2222], ["C", 0.0, 0.3333, 0.2222], ["H", 0.1667, 0.6667, 0.2444], ["H", 0.3333, 0.0, 0.2444], ["H", 0.1667, 0.1667, 0.2444], ["H", 0.3333, 0.5, 0.2444], ["H", 0.5, 0.8333, 0.2444], ["H", 0.5, 0.3333, 0.2444], ["H", 0.6667, 0.6667, 0.2444], ["H", 0.8333, 0.0, 0.2444], ["H", 0.6667, 0.1667, 0.2444], ["H", 0.8333, 0.5, 0.2444], ["H", 0.0, 0.8333, 0.2444], ["H", 0.0, 0.3333, 0.2444], ["O", 0.777, 0.6435, 0.8765], ["Ge", 0.6667, 0.8859, 0.6637], ["O", 0.3478, 0.938, 0.8062], ["O", 0.3467, 0.9836, 0.865], ["O", 0.5423, 0.0023, 0.7581], ["O", 0.3776, 0.7481, 0.8445], ["O", 0.8466, 0.211, 0.7411], ["Ge", 0.2266, 0.5379, 0.7651], ["Ge", 0.0135, 0.3429, 0.9512], ["O", 0.1692, 0.3385, 0.9667], ["Ge", 0.1765, 0.3608, 0.8959], ["O", 0.4792, 0.4935, 0.9672], ["Ge", 0.653, 0.6384, 0.9028], ["O", 0.1013, 0.5, 0.6544], ["Ge", 0.2008, 0.4112, 0.6617], ["O", 0.3083, 0.3616, 0.9163], ["Ge", 0.5007, 0.4255, 0.8174], ["O", 0.8659, 0.1843, 0.9653], ["Ge", 0.5115, 0.8262, 0.7619], ["Ge", 0.9833, 0.092, 0.6785], ["Ge", 0.044, 0.0407, 0.892], ["O", 0.7752, 0.9703, 0.6942], ["O", 0.3227, 0.6615, 0.6018], ["Ge", 0.4074, 0.6187, 0.8598], ["O", 0.9676, 0.6505, 0.6749], ["Ge", 0.4349, 0.0539, 0.7783], ["O", 0.4996, 0.9886, 0.6019], ["O", 0.3476, 0.004, 0.6931], ["O", 0.2149, 0.4256, 0.6993], ["O", 0.7929, 0.7795, 0.921], ["O", 0.8701, 0.5093, 0.9198], ["O", 0.6754, 0.3462, 0.9654], ["Al", 0.7484, 0.2885, 0.7219], ["O", 0.2356, 0.5017, 0.8724], ["O", 0.8673, 0.6802, 0.8243], ["O", 0.0839, 0.4732, 0.7436], ["Al", 0.7616, 0.1852, 0.6364], ["O", 0.8338, 0.9366, 0.7517], ["Ge", 0.8907, 0.1099, 0.7649], ["O", 0.176, 0.833, 0.9661], ["O", 0.3348, 0.1821, 0.6025], ["O", 0.0873, 0.8617, 0.723], ["O", 0.1058, 0.2061, 0.8753], ["O", 0.5259, 0.6758, 0.889], ["O", 0.4794, 0.346, 0.6572], ["O", 0.3178, 0.2091, 0.7089], ["O", 0.0831, 0.73, 0.8825], ["O", 0.6367, 0.7902, 0.6017], ["Ge", 0.8441, 0.7819, 0.8493], ["Ge", 0.8438, 0.9234, 0.9439], ["Al", 0.4613, 0.1873, 0.6803], ["O", 0.3054, 0.0547, 0.7562], ["O", 0.0217, 0.5312, 0.6041], ["O", 0.3239, 0.7226, 0.7615], ["Ge", 0.4166, 0.925, 0.8388], ["O", 0.518, 0.4777, 0.6032], ["Al", 0.9183, 0.5787, 0.887], ["O", 0.6105, 0.0053, 0.6498], ["O", 0.3656, 0.5084, 0.6467], ["O", 0.5611, 0.7621, 0.7329], ["O", 0.6058, 0.0245, 0.835], ["O", 0.0427, 0.3707, 0.9162], ["O", 0.6036, 0.499, 0.7864], ["O", 0.1777, 0.827, 0.6022], ["O", 0.0287, 0.1732, 0.7104], ["Ge", 0.7406, 0.8424, 0.7225], ["O", 0.4835, 0.5587, 0.8353], ["O", 0.9143, 0.3777, 0.7002], ["Ge", 0.8049, 0.4906, 0.8314], ["O", 0.8423, 0.6859, 0.6025], ["O", 0.6879, 0.8628, 0.9649], ["O", 0.1423, 0.3214, 0.6036], ["O", 0.3338, 0.281, 0.8079], ["Al", 0.2273, 0.3117, 0.7856], ["O", 0.5799, 0.8073, 0.7933], ["Ge", 0.7478, 0.4989, 0.9439], ["O", 0.8947, 0.1503, 0.6527], ["Ge", 0.1849, 0.6783, 0.6179], ["O", 0.9959, 0.9296, 0.8626], ["O", 0.9969, 0.0176, 0.6033], ["O", 0.6046, 0.4829, 0.922], ["Ge", 0.9705, 0.7921, 0.6944], ["O", 0.9906, 0.9833, 0.9666], ["O", 0.7964, 0.7274, 0.7087], ["Al", 0.0115, 0.1672, 0.621], ["O", 0.9293, 0.0548, 0.9173], ["O", 0.1389, 0.2239, 0.6548], ["O", 0.3325, 0.8525, 0.916], ["O", 0.8875, 0.4647, 0.8592], ["O", 0.5364, 0.7225, 0.6755], ["O", 0.825, 0.6508, 0.9663], ["Ge", 0.6897, 0.9443, 0.817], ["O", 0.3203, 0.4236, 0.752], ["Ge", 0.9334, 0.4733, 0.6692], ["Ge", 0.3307, 0.8393, 0.9515], ["O", 0.2154, 0.4627, 0.7969], ["O", 0.6168, 0.23, 0.6979], ["O", 0.6384, 0.3058, 0.6037], ["O", 0.027, 0.9532, 0.6752], ["O", 0.4856, 0.9897, 0.9656], ["O", 0.4521, 0.1238, 0.6448], ["O", 0.3327, 0.6852, 0.9654], ["O", 0.3304, 0.1922, 0.9659], ["Ge", 0.5192, 0.5426, 0.6669], ["O", 0.2907, 0.7898, 0.6466], ["O", 0.5596, 0.2245, 0.7889], ["O", 0.1743, 0.0078, 0.9075], ["O", 0.075, 0.1908, 0.7678], ["O", 0.8368, 0.4413, 0.7987], ["O", 0.7346, 0.4109, 0.743], ["Ge", 0.2274, 0.89, 0.8926], ["O", 0.6817, 0.6037, 0.649], ["O", 0.5046, 0.4949, 0.7025], ["O", 0.0072, 0.4871, 0.9671], ["O", 0.7965, 0.3535, 0.6482], ["O", 0.7315, 0.8525, 0.842], ["O", 0.6158, 0.3947, 0.8386], ["Al", 0.0239, 0.3295, 0.7209], ["Ge", 0.6885, 0.3988, 0.7769], ["Ge", 0.2589, 0.0187, 0.7212], ["O", 0.8015, 0.884, 0.6437], ["Ge", 0.3386, 0.3803, 0.7175], ["O", 0.8382, 0.1701, 0.6043], ["Ge", 0.4279, 0.958, 0.635], ["Ge", 0.4898, 0.3103, 0.6208], ["O", 0.8275, 0.0898, 0.7989], ["Ge", 0.7338, 0.7292, 0.622], ["Al", 0.3409, 0.3445, 0.9502]]}, "definitions": "The barrier for holes is the channel's valence edge less the insulator's, and that for electrons is the insulator's conduction edge less the channel's. By our own rule, the glass's valence edge passes over one filled level for every 20 anions, which in oxides usually puts it 0.2 to 0.7 eV under the highest, and with nitrogen can put it further. Its conduction edge passes over up to as many empty levels that are spread over fewer than ten atoms.", "run_times": ["r²SCAN and HSE06 on the channel's crystal (8 atoms): 8 s on 16 vCPUs (Intel Xeon).", "melt, quench and vibrations of the glass with PET-MAD, 6 runs (116 atoms): 2,200 to 2,791 s each on 4 vCPUs (AMD EPYC).", "r²SCAN relaxation of the glass in the DFT code, 6 runs (116 atoms): 243 to 450 s each on 16 vCPUs (Intel Xeon).", "levels of the glass in the DFT code, once with HSE06 and twice with dielectric-dependent PBE0, 6 runs (116 atoms): 543 to 1,738 s each on 16 vCPUs (Intel Xeon).", "melt and quench of the insulator on the channel with PET-MAD, 10 runs (296 atoms): 843 to 3,537 s each on 16 vCPUs (AMD EPYC, Intel Xeon).", "r²SCAN relaxation of the stack in the DFT code, 10 runs (392 atoms): 202 to 500 s each on 16 vCPUs (Intel Xeon)."]}